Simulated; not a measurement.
{"formula": "Sb3O7F", "space_group": "Cmmm", "property": "band gap under pressure", "method": {"name": "r²SCAN, from cells of slightly less and more volume with the shape and atoms relaxed, at 0 K", "program": "dft", "known_error": "In our tests of r²SCAN on nine mostly stiff crystals without moments, the gap's dE/d ln V was on average 1.0 eV from the measured one and its dE/dP 7 meV per GPa, though a soft crystal's error per GPa can be many times that."}, "notes": ["The slopes leave out spin–orbit coupling, which can change them."], "caution": "The crystal's structure or ground state is in some doubt; see the notes after the results.", "values": {"gap_slope_with_pressure_meV_per_GPa": null, "gap_slope_with_log_volume_eV": null, "least_direct_gap_slope_with_log_volume_eV": null, "hydrostatic_bulk_modulus_GPa": 208}, "structure": {"cell": {"a": 6.398, "b": 10.831, "c": 3.777}, "sites": [["Sb", "2a", 0, 0, 0], ["Sb", "4i", 0, 0.3041, 0], ["O", "2d", 0, 0, 0.5], ["O", "4j", 0, 0.3184, 0.5], ["O", "8p", 0.1907, 0.1465, 0], ["F", "2b", 0.5, 0, 0]], "relaxed_in": "r²SCAN", "starting_structure": "a calculated one from the Materials Project"}, "ground_state": {"method": "r²SCAN", "program": "dft", "energy_above_hull_meV_per_atom": 39, "band_gap_eV": 0.08, "band_gap_with_spin_orbit_eV": 0.09, "magnetic_order": "none"}, "notes_on_the_results": {"notes": ["With 1% less and more volume (steps of 0.01 in ln V), and the shape and atoms relaxed, the pressure changes by +2.15 and −2.02 GPa, which is a bulk modulus of 208 GPa. Each 1% of volume changes a by 0.38%, b by 0.35% and c by 0.27%.", "The r²SCAN gap falls under 0.05 eV, which counts as none, when stretched, so no slope is given. From the squeezed cell to the stretched one, the conduction bands begin 0.228, 0.080 and −0.062 eV above the top of the valence bands.", "The remaining notes are on the crystal's structure and ground state.", "In r²SCAN, a gap as narrow as this crystal's is often half the real one, or less."]}, "run_times": {"this_property": ["r²SCAN relaxation in a fixed cell, 6 runs (11 atoms, 704 k-points): from 9 s (1 step) to 16 s (5 steps) on 16 vCPUs (AMD EPYC), summing to 79 s.", "r²SCAN single point with band energies, 3 runs (11 atoms): from 8 s (168 k-points, bands at 174 k-points) to 10 s (336 k-points, bands at 255 k-points) on 16 vCPUs (AMD EPYC), summing to 26 s.", "Together these used 28 vCPU-minutes."]}}